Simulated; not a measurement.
{"formula": "Ni3O4", "space_group": "Fd-3m", "property": "surface energy and work function", "of": {"face": "(1 1 1)", "termination": "half a plane of Ni, with Ni at 0.59 Å and 4 O at 1.23 Å beneath it as cut"}, "method": {"name": "r²SCAN on a slab", "program": "dft", "known_error": "In our r²SCAN tests on four faces of Fe and Ni, work functions were 0.25 to 1.0 eV too low, and Fe's mean surface energy matched measurement; other magnets' are untested."}, "notes": ["The slab was started in the crystal's magnetic order, and no other was tried at the face.", "The surface stress is rough: in our test on one face of a metal, it went from 0.8 to 1.9 N/m with the mesh and the thickness.", "The moments are sizes, for each element's outermost atoms, however deep those lie. Each is within a sphere whose radius is about 0.4 of its atom's shortest bond, so a change in that bond at the face changes the value by that alone.", "The cut leaves half of one plane on each side, and a face that ends in a whole plane can have very different values.", "The cut breaks 17.6 Ni–O (1.87 to 1.96 Å) bonds per nm², for the two new faces together.", "The slab's atoms weren't shaken in DFT, so any distortion that orders the orbitals at the face may have been missed. In our tests with a U on six faces whose ions have a choice of orbitals, shaking lowered two surface energies, by 12 and 23%.", "The slab is bare and stoichiometric. A learned potential (PET-OMat) chose its cut and starting positions, from which r²SCAN relaxed it. A reconstruction may have been missed, and no other thickness was tried.", "The remaining notes are on the crystal's structure and ground state.", "Without a U, r²SCAN can turn an insulating oxide or halide with moments into a metal.", "r²SCAN can give a metal moments that are too large, or that the real one lacks, and can choose the wrong order."], "caution": "Some of these results are doubtful; see the notes after them.", "values": {"surface_energy_J_per_m2": 1.49, "work_function_eV": 4.35, "tensile_surface_stress_averaged_over_directions_N_per_m": 0.3, "outer_atoms_move_out_from_slab_middle_A": {"Ni": -0.1}, "moment_within_spheres_of_topmost_atoms_μB": {"Ni": 1.35}, "their_moment_within_spheres_in_the_crystal_μB": {"Ni": 1.1}}, "structure": {"origin_choice": 2, "cell": {"a": 8.111}, "sites": [["Ni", "8a", 0.125, 0.125, 0.125], ["Ni", "16d", 0.5, 0.5, 0.5], ["O", "32e", 0.2583, 0.2583, 0.2583]], "relaxed_in": "r²SCAN", "starting_structure": "a guess, made by putting other elements into another crystal's structure, and relaxing or resizing it with learned potentials", "slab": {"atoms": 84, "thickness_A": 14.0, "surface_cell": {"a": 5.74, "b": 9.93, "gamma": 90.0}}}, "ground_state": {"method": "r²SCAN", "program": "dft", "energy_above_hull_meV_per_atom": 0, "magnetic_order": "ferrimagnetic"}, "notes_on_the_results": {"notes": ["In r²SCAN+U (U = 2.4 eV on Ni) the crystal is a metal. Here it's relaxed and cut without the U, which our slabs keep only for closed shells, or for magnets with a clear gap. The slab's d or f electrons may still have settled in other orbitals than the crystal's, which isn't checked directly.", "Another cut of this face gives 1.54 J/m², as the mean of its two sides.", "The remaining notes are on the crystal's structure and ground state.", "The crystal's relaxation began in space group I4_1/amd with 14 atoms in the primitive cell, and ended within 0.03 Å of the higher symmetry of space group Fd-3m."]}, "run_times": {"this_property": ["The learned potential PET-OMat, first guess at the structure, which DFT may not use (14 atoms): 12 s on 4 vCPUs (Intel Xeon).", "The learned potential PET-OMat, screening and relaxations of candidate slabs, 4 runs: from 1.7 min (at most 96 atoms, 1 face) to 4.8 min (at most 96 atoms, 6 faces) on 16 vCPUs, summing to 12 min.", "r²SCAN relaxation in a fixed cell, 6 runs (spin-polarised, cell with vacuum): from 64 s (42 atoms, 49 k-points, 5 steps) to 5.2 min (70 atoms, 28 k-points, 6 steps) on 16 vCPUs (AMD EPYC), summing to 19 min.", "r²SCAN single point, 11 runs (spin-polarised): from 39 s (14 atoms, 1,600 k-points) to 7.4 min (70 atoms, 60 k-points, cell with vacuum) on 16 vCPUs, summing to 30 min.", "Together these used 16 vCPU-hours.", "These runs were for 6 cuts of its faces together."]}}